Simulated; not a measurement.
{"formula": "PaUSbN2", "space_group": "I4mm", "property": "orbital make-up of the electronic states", "method": {"name": "r²SCAN, with Löwdin's projections of the states", "program": "our DFT code", "known_error": "In our tests on 61 crystals, our DFT code and VASP agreed within 0.05 eV on a centre and 1 point on a share nine times in ten, but another choice of orbitals often changes a share by 10 to 60% of itself, and typically moves a centre by 0.1 eV, or by 0.3 for an early metal's d and 0.7 for a metal's p."}, "notes": ["Our DFT code projects the states on free atoms' orbitals, made orthogonal by Löwdin's method, and our own script averages over energy, so counts and shares are approximate.", "A shell's centre is the mean energy of the middle 80% of its filled states, over all its element's atoms, and its marks are the means around their 10% and 90% points. Its count includes its share of the bonds, so a formally empty shell has one too.", "What a shell has below the lowest energy that is counted, as in the 2s bands of N, O and F, is left out, so its count can be short.", "Energies are from the Fermi level, and states are counted down to −12 eV, or −17 for Sb 5s. A shell may have gaps between its marks, so its centre is a mean and needn't be a level. Weight in a distant band can pull a mark far out, and the centre too.", "In reality the 5f states of Pa and U are much changed by spin–orbit coupling and by correlation, which are left out, so their figures are only a rough guide.", "Densities of states are of both spins, and are converged to about 5%, except beside narrow peaks and in dips. Those at the Fermi level are averaged over about 0.1 eV, so beside a steep edge they take in its tail.", "The rest of the states lies in shells that aren't named, such as most elements' outer s, or in no orbital, as between the atoms. Most metals' empty p shells aren't projected on, so their neighbours' counts and shares take in part of that weight.", "The d shells of Pa and U are wide enough to take in part of the neighbours' states, so their weight in the filled states and at the Fermi level can be too high.", "These states are calculated without spin–orbit coupling, which would split Sb 5p.", "The remaining notes are on the crystal's structure and ground state.", "Few compounds of Pa have been made, so a missing competing phase is likelier than usual.", "A partly filled 5f shell has several states in r²SCAN, and a calculation can end in one that is up to 0.1 eV per atom above the lowest, with another gap and another ranking of the magnetic orders. In our tests, r²SCAN's volumes for metals with moments on uranium ran from 4% too small to 7% too large. In our tests against measurement, r²SCAN bound U₂N₃ too strongly, by 0.12 to 0.15 eV per atom, though it had UN's formation energy right.", "DFT can miss strong correlation in the 5f bands of protactinium and uranium, so the real states at the Fermi level may be quite different.", "r²SCAN can give a metal moments that are too large, or that the real one lacks, and can choose the wrong order."], "caution": "The crystal's structure or ground state is in some doubt; see the notes after the results.", "values": {"filled_shells": {"Pa 6d": {"electrons_per_atom": 2.1, "centre_eV": -4.18, "lower_mark_eV": -7.0, "upper_mark_eV": -1.6}, "Pa 5f": {"electrons_per_atom": 1.6, "centre_eV": -2.38, "lower_mark_eV": -4.6, "upper_mark_eV": -0.4}, "U 6d": {"electrons_per_atom": 1.9, "centre_eV": -3.97, "lower_mark_eV": -7.0, "upper_mark_eV": -1.4}, "U 5f": {"electrons_per_atom": 2.8, "centre_eV": -1.17, "lower_mark_eV": -3.8, "upper_mark_eV": -0.2}, "Sb 5s": {"electrons_per_atom": 1.5, "centre_eV": -9.11, "lower_mark_eV": -9.6, "upper_mark_eV": -6.9}, "Sb 5p": {"electrons_per_atom": 3.5, "centre_eV": -2.1, "lower_mark_eV": -4.1, "upper_mark_eV": -0.8}, "N 2p": {"electrons_per_atom": 3.6, "centre_eV": -4.04, "lower_mark_eV": -5.1, "upper_mark_eV": -2.5}}, "states_at_the_fermi_level_per_eV_per_atom": 0.12, "mean_states_per_eV_per_atom_in_ranges_from_the_fermi_level": {"−1.5 to 0 eV": 0.51, "−0.3 to 0 eV": 0.59, "0 to 0.3 eV": 0.27, "0 to 1.5 eV": 1.89}, "shares_at_the_fermi_level_percent": {"U 5f": 66, "Pa 5f": 16, "Sb 5p": 8, "U 6d": 5, "N 2p": 2, "Pa 6d": 2, "the rest": 1}, "states_at_the_fermi_level_per_eV_per_atom_of_its_element": {"Pa 6d": 0.011, "Pa 5f": 0.1, "U 6d": 0.03, "U 5f": 0.4, "Sb 5s": 0.001, "Sb 5p": 0.048, "N 2p": 0.007}}, "structure": {"cell": {"a": 3.923, "c": 12.513}, "sites": [["Pa", "2a", 0, 0, 0], ["U", "2a", 0, 0, 0.3151], ["Sb", "2a", 0, 0, 0.6582], ["N", "4b", 0, 0.5, 0.4124]], "relaxed_in": "r²SCAN", "starting_structure": "a calculated one from the Alexandria database"}, "ground_state": {"method": "r²SCAN", "program": "our DFT code", "energy_above_hull_meV_per_atom": 0, "magnetic_order": "ferromagnetic", "kind_of_order_is_decided_in_this_method": false}, "notes_on_the_results": {"notes": ["Within 1.5 eV of the Fermi level the density of states, per eV and atom and averaged over about 0.1 eV, is highest (4.38) at +1.30 eV. Within 1.5 eV of the Fermi level it is lowest (0.11) at +0.05 eV.", "The remaining notes are on the crystal's structure and ground state.", "The ground state's moments on uranium are the spins alone, without the orbital moments that spin–orbit coupling brings. The real moments on uranium, and their order, may be quite different, and in many such metals they vanish.", "The magnetic order is undecided, since an order that lay near or below parallel spins in rougher runs has no final run on this structure.", "A distortion to a lower symmetry strains the crystal by up to 0.3%, which is averaged out in the structure that is given.", "The ground state's bands, in r²SCAN, touch or overlap only slightly, and that functional can close a real gap.", "Spin–orbit coupling takes the ground state's density of states at the Fermi level from 0.12 to 0.29 per eV per atom."]}, "run_times": {"this_property": ["Our DFT code, r²SCAN single point with density of states (20 atoms, 168 k-points, 840-point k-mesh for the density of states, spin-polarised): 21 min on 16 vCPUs (Intel Xeon)."]}}